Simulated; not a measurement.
{"formula": "Ca3ScSn12", "space_group": "P4/mmm", "property": "orbital make-up of the electronic states", "method": {"name": "r²SCAN, with Löwdin's projections of the states", "program": "our DFT code", "known_error": "In our tests on 61 crystals, our DFT code and VASP agreed within 0.05 eV on a centre and 1 point on a share nine times in ten, but another choice of orbitals often changes a share by 10 to 60% of itself, and typically moves a centre by 0.1 eV, or by 0.3 for an early metal's d and 0.7 for a metal's p."}, "notes": ["Our DFT code projects the states on free atoms' orbitals, made orthogonal by Löwdin's method, and our own script averages over energy, so counts and shares are approximate.", "A shell's centre is the mean energy of the middle 80% of its filled states, over all its element's atoms, and its marks are the means around their 10% and 90% points. Its count includes its share of the bonds, so a formally empty shell has one too.", "Energies are from the Fermi level, and states are counted down to −17 eV. A shell may have gaps between its marks, so its centre is a mean and needn't be a level. Weight in a distant band can pull a mark far out, and the centre too.", "Densities of states are of both spins, and are converged to about 5%, except beside narrow peaks and in dips. Those at the Fermi level are averaged over about 0.1 eV, so beside a steep edge they take in its tail.", "The rest of the states lies in shells that aren't named, such as most elements' outer s, or in no orbital, as between the atoms. Most metals' empty p shells aren't projected on, so their neighbours' counts and shares take in part of that weight.", "The empty d shell of Ca is projected on for the shares, and not for the counts.", "The d shells of Ca and Sc are wide enough to take in part of the neighbours' states, so their weight in the filled states and at the Fermi level can be too high.", "These states are calculated without spin–orbit coupling, which would split Sn 5p.", "The remaining notes are on the crystal's structure and ground state.", "r²SCAN puts grey tin, the reference for Sn, about 0.1 eV per atom too far below white tin, the metal (against the real difference in Mehl et al., arXiv:2010.07168). So a metal's formation energy can be about 0.1 eV too high for each Sn atom, as our fit to measured intermetallics also finds, with a wide scatter. That changes its energy above the hull only where elemental Sn is a competing phase."], "structure": {"cell": {"a": 4.714, "c": 18.718}, "sites": [["Ca", "1a", 0, 0, 0], ["Ca", "2g", 0, 0, 0.2551], ["Sc", "1b", 0, 0, 0.5], ["Sn", "1c", 0.5, 0.5, 0], ["Sn", "1d", 0.5, 0.5, 0.5], ["Sn", "2h", 0.5, 0.5, 0.2527], ["Sn", "4i", 0, 0.5, 0.1268], ["Sn", "4i", 0, 0.5, 0.3817]], "relaxed_in": "r²SCAN", "starting_structure": "a calculated one from the Alexandria database"}, "values": {"filled_shells": {"Sc 3d": {"electrons_per_atom": 1.9, "centre_eV": -2.03, "lower_mark_eV": -6.3, "upper_mark_eV": -0.3}, "Sn 5s": {"electrons_per_atom": 1.6, "centre_eV": -6.97, "lower_mark_eV": -9.9, "upper_mark_eV": -2.1}, "Sn 5p": {"electrons_per_atom": 2.7, "centre_eV": -3.08, "lower_mark_eV": -7.8, "upper_mark_eV": -0.7}}, "states_at_the_fermi_level_per_eV_per_atom": 0.32, "mean_states_per_eV_per_atom_in_ranges_from_the_fermi_level": {"−1.5 to 0 eV": 0.45, "−0.3 to 0 eV": 0.32, "0 to 0.3 eV": 0.42, "0 to 1.5 eV": 0.59}, "shares_at_the_fermi_level_percent": {"Sn 5p": 60, "Sc 3d": 13, "Ca 3d": 12, "Sn 5s": 10, "the rest": 5}, "states_at_the_fermi_level_per_eV_per_atom_of_its_element": {"Ca 3d": 0.2, "Sc 3d": 0.65, "Sn 5s": 0.044, "Sn 5p": 0.26}}, "ground_state": {"method": "r²SCAN", "program": "our DFT code", "energy_above_hull_meV_per_atom": 71, "magnetic_order": "none"}, "notes_on_the_results": {"notes": ["Within 1.5 eV of the Fermi level the density of states, per eV and atom and averaged over about 0.1 eV, is highest (0.73) at +1.00 eV. Within 1.5 eV of the Fermi level it is lowest (0.28) at −0.25 eV."]}, "run_times": {"this_property": ["Our DFT code, r²SCAN single point with density of states, 2 runs (16 atoms, 192 k-points, 784-point k-mesh for the density of states): 36 s each on 16 vCPUs (AMD EPYC).", "Of these, the runs added for the analysis of the shells (methods run: r²SCAN) used 9.6 vCPU-minutes.", "Of these, the runs added for the analysis of the Fermi level (methods run: r²SCAN) used 9.6 vCPU-minutes.", "A calculation may also rest on runs that weren't added for it."]}}